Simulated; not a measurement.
{"formula": "SrScPt2Zn2", "space_group": "P-3m1", "property": "Bader charges", "method": {"name": "r²SCAN, with Bader's analysis of the density", "program": "our DFT code", "known_error": "In our tests on over 100 crystals, our DFT code's and VASP's mean charges of an element differed by 0.01 e in the median, and by about 0.3 e at most, in perchlorates, where our DFT code's match a calculation with all the electrons."}, "notes": ["A Bader charge is not an oxidation state: in a salt it's usually smaller, and in an alloy it also counts how the atoms share the space.", "Our own script averages the atoms' charges, and gives any maximum of the density on a bond between two like atoms of a non-metal or metalloid to those atoms.", "Electrons between the atoms, as in an electride, count as an atom's unless the density has a maximum there.", "The values leave out spin–orbit coupling."], "structure": {"cell": {"a": 4.384, "c": 7.398}, "sites": [["Sr", "1a", 0, 0, 0], ["Sc", "1b", 0, 0, 0.5], ["Pt", "2d", "1/3", "2/3", 0.3135], ["Zn", "2d", "1/3", "2/3", 0.6935]], "relaxed_in": "r²SCAN", "starting_structure": "a calculated one from the Alexandria database"}, "values": {"mean_charges_e": {"Sr": 1.42, "Sc": 1.64, "Pt": -1.58, "Zn": 0.05}, "mean_basin_volumes_Å3": {"Sr": 20.1, "Sc": 10.7, "Pt": 29.4, "Zn": 16.8}}, "ground_state": {"method": "r²SCAN", "program": "our DFT code", "energy_above_hull_meV_per_atom": 30, "magnetic_order": "none"}, "run_times": {"this_property": ["Our DFT code, r²SCAN single point with Bader charges (6 atoms, 847 k-points): 18 s on 4 vCPUs (AMD EPYC)."]}}